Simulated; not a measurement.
{"formula": "Cs2LiHfSb2", "space_group": "Ibam", "property": "electric field gradients and quadrupole couplings", "method": {"name": "r²SCAN+rVV10", "program": "dft", "known_error": "In our tests on 74 crystals, none a known magnet or with a U, 83 quadrupole couplings lay typically 10% from the measured ones, but small ones can be far off, and in four salts with nearly degenerate d orbitals Fe's Mössbauer splittings were mostly 1.6 to 3 times too large."}, "notes": ["The gradients are for atoms at rest. Vzz is the tensor's principal value of largest size. A coupling is the size of eQVzz/h, for the isotope's tabulated quadrupole moment Q (Stone, IAEA, INDC(NDS)-0833, 2021).", "Spin–orbit coupling is left out, which can move the gradients at and beside Hf and Sb. In our tests it moved some heavy elements' by next to nothing, and Bi's in Bi₂Se₃ by over half.", "The gradients are those of the magnetic state, whose order, uneven filling of the orbitals or slight distortion can give a site a gradient or an asymmetry that the structure's symmetry forbids. Where it makes a site's atoms differ, the largest is given. An NQR line leaves out the hyperfine field of that order, which would split it.", "The remaining notes are on the crystal's structure and ground state.", "r²SCAN+rVV10 can choose the wrong magnetic order, or give one to a crystal that really has none."], "caution": "Some of these results are doubtful; see the notes after them.", "values": {"sites": {"Cs": {"Vzz_1e21_V_per_m2": -1.24, "asymmetry": 0.03, "isotope": "133Cs", "quadrupole_coupling_size_MHz": 0.103, "highest_NQR_line_MHz": 0.022}, "Li": {"Vzz_1e21_V_per_m2": -0.084, "asymmetry": 0.83, "isotope": "7Li", "quadrupole_coupling_size_MHz": 0.081, "highest_NQR_line_MHz": 0.045}, "Hf": {"Vzz_1e21_V_per_m2": -20.6, "asymmetry": 0.48, "isotope": "177Hf", "quadrupole_coupling_size_MHz": 1675, "highest_NQR_line_MHz": 350}, "Sb": {"Vzz_1e21_V_per_m2": 12.2, "asymmetry": 0.26, "Vzz_axis": "at 90° to its shortest bond (to Hf)", "isotope": "121Sb", "quadrupole_coupling_size_MHz": 161, "highest_NQR_line_MHz": 47.6}}}, "structure": {"cell": {"a": 7.074, "b": 17.588, "c": 6.902}, "sites": [["Cs", "8j", 0.2237, 0.1804, 0], ["Li", "4a", 0, 0, 0.25], ["Hf", "4b", 0.5, 0, 0.25], ["Sb", "8j", 0.2362, 0.4119, 0]], "relaxed_in": "r²SCAN+rVV10", "starting_structure": "a guess, made by putting other elements into another crystal's structure, and relaxing or resizing it with learned potentials"}, "ground_state": {"method": "r²SCAN+rVV10", "program": "dft", "energy_above_hull_meV_per_atom": 1, "magnetic_order": "antiferromagnetic"}, "notes_on_the_results": {"notes": ["By Löwdin's projections, Sb's p orbital along the axis of Vzz holds 1.33 electrons, and the two across it 1.35 each on average. These counts move charge from anions to cations, so they compare only between sites with like neighbours, and to about 0.03 electron. In our tests an imbalance of under 0.2 electron followed the gradient poorly.", "Where the asymmetry is near 1, Vzz's sign and axis say little.", "The remaining notes are on the crystal's structure and ground state.", "The ground state's band edges weren't searched for again with spin–orbit coupling, so its gap with that may be too wide.", "Calculated moments can open a gap as narrow as this crystal's in one that is really a metal, as r²SCAN's do in TaSe₂, though a real gap may also be wider."]}, "run_times": {"this_property": ["r²SCAN+rVV10 single point with electric field gradients (24 atoms, 64 k-points, spin-polarised): 2.0 min on 16 vCPUs (Intel Xeon).", "r²SCAN+rVV10 single point (24 atoms, 64 k-points, spin-polarised): 2.2 min on 16 vCPUs (Intel Xeon).", "Together these used 67 vCPU-minutes."]}}